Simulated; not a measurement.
{"formula": "La2Ni4CuSn3", "space_group": "P-4m2", "property": "Bader charges", "method": {"name": "r²SCAN, with Bader's analysis of the density", "program": "our DFT code", "known_error": "In our tests on over 100 crystals, our DFT code's and VASP's mean charges of an element differed by 0.01 e in the median, and by about 0.3 e at most, in perchlorates, where our DFT code's match a calculation with all the electrons."}, "notes": ["Sites are numbered by element in the order of the structure's list, and are given only where an element's atoms differ by 0.05 e or more.", "A Bader charge is not an oxidation state: in a salt it's usually smaller, and in an alloy it also counts how the atoms share the space.", "Our own script averages the atoms' charges, and gives any maximum of the density on a bond between two like atoms of a non-metal or metalloid to those atoms.", "Electrons between the atoms, as in an electride, count as an atom's unless the density has a maximum there.", "The values leave out spin–orbit coupling."], "values": {"mean_charges_e": {"La": 1.54, "Ni": -0.55, "Cu": -0.23, "Sn": -0.22}, "charges_of_unlike_sites_e": {"Ni1": -0.48, "Ni2": -0.5, "Ni3": -0.61}, "mean_basin_volumes_Å3": {"La": 22.1, "Ni": 16.5, "Cu": 16.1, "Sn": 22.6}}, "structure": {"cell": {"a": 4.409, "c": 9.988}, "sites": [["La", "2g", 0, 0.5, 0.2522], ["Ni", "1a", 0, 0, 0], ["Ni", "1b", 0.5, 0.5, 0], ["Ni", "2g", 0, 0.5, 0.6207], ["Cu", "1c", 0.5, 0.5, 0.5], ["Sn", "1d", 0, 0, 0.5], ["Sn", "2g", 0, 0.5, 0.8733]], "relaxed_in": "r²SCAN", "starting_structure": "a calculated one from the Alexandria database"}, "ground_state": {"method": "r²SCAN", "program": "our DFT code", "energy_above_hull_meV_per_atom": 48, "magnetic_order": "none"}, "run_times": {"this_property": ["Our DFT code, r²SCAN single point with Bader charges (10 atoms, 486 k-points): 1.9 min on 4 vCPUs (Intel Xeon)."]}}